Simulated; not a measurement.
{"formula": "TlAlPo2", "space_group": "I4/mcm", "property": "relaxed structure and formation energy", "method": {"name": "r²SCAN+rVV10", "program": "our DFT code", "known_error": "On compounds with a large volume per atom in our tests, it missed measured formation enthalpies by 0.06 eV per atom and volumes by 1.7% on average."}, "notes": ["A learned potential took the relaxation's first steps, and DFT finished it. No distortion of lower symmetry was looked for, except any that an order of spins or orbitals brings, so the crystal may be unstable against one.", "The values with spin–orbit coupling rest on a further run, with no atom moved. All the others leave it out. In our tests on six compounds, our DFT code and VASP differed by 0.01 eV per atom on average in the coupling's effect on the formation energy.", "The hull is built from a list of measured and predicted phases of these elements, in the same method. Most of those were relaxed by a learned potential and then loosely by DFT, which in a few left the potential's cell as it was.", "Without spin–orbit coupling, which lowers free atoms of Tl, Pb, Bi and Po, the cohesive energy is too high.", "The density takes Po's mass number as 209.", "Our list of phases has no other structure of this formula, so none was compared.", "Nearly all the compounds of Po from which the hull is built are copies of like elements' compounds, so a missing competing phase is likelier than usual.", "Polonium has no stable isotope, so this crystal is radioactive.", "Its two gaps alone don't show whether spin–orbit coupling has inverted the bands.", "Without spin–orbit coupling, the gap in r²SCAN+rVV10 of a compound of Pb, Bi or Po can be far wider than the real one, as it is in PbTe and Bi₂Te₃.", "With spin–orbit coupling a gap in r²SCAN+rVV10 is usually too narrow, unless the bands are inverted, so it needn't be nearer the real one than the gap without."], "caution": "Some of these results are doubtful; see the notes after them.", "values": {"formation_energy_eV_per_atom": -0.346, "energy_above_hull_meV_per_atom": 0, "cohesive_energy_eV_per_atom": 3.09, "band_gap_eV": 0.5, "gap_is_direct": true, "least_direct_gap_eV": 0.5, "density_g_per_cm3": 8.21, "volume_Å3_per_atom": 32.83, "magnetic_order": "none", "formation_energy_with_spin_orbit_eV_per_atom": -0.225, "band_gap_with_spin_orbit_eV": 0.08, "least_direct_gap_with_spin_orbit_eV": 0.27, "dimensions_of_bonding": 3, "is_polar": false, "nearest_neighbours_Å": {"Al–Po": 2.75, "Tl–Tl": 3.48}, "neighbours": {"Tl": "2 Tl at 3.48 Å and 8 Po at 3.65 Å", "Al": "4 Po at 2.75 Å [tetrahedron, angles 101 to 114°]", "Po": "2 Al at 2.75 Å (79° apart) and 4 Tl at 3.65 Å"}, "shortest_distances_of_other_pairs_Å": {"Al–Al": 3.48, "Po–Po": 3.96}, "lowest_mixture_of_other_formulas": [{"formula": "Al2Po3", "space_group": "P2_1/c", "share_of_atoms": 0.583, "formation_energy_eV_per_atom": -0.274, "structure_is_by_analogy": true}, {"formula": "Tl5Po3", "space_group": "I4/mcm", "share_of_atoms": 0.4, "formation_energy_eV_per_atom": -0.255, "structure_is_by_analogy": true}, {"formula": "Al", "share_of_atoms": 0.017}], "energy_above_that_mixture_meV_per_atom": -84}, "structure": {"cell": {"a": 8.686, "c": 6.963}, "sites": [["Tl", "4a", 0, 0, 0.25], ["Al", "4b", 0, 0.5, 0.25], ["Po", "8h", 0.1729, 0.6729, 0]], "relaxed_in": "r²SCAN+rVV10", "before_relaxation": {"source": "a guess, made by putting other elements into another crystal's structure, with its cell estimated from like compounds, by learned potentials and a fit to DFT's volumes", "space_group": "I4/mcm", "cell": {"a": 8.864, "c": 7.047}, "sites": [["Tl", "4a", 0, 0, 0.25], ["Al", "4b", 0, 0.5, 0.25], ["Po", "8h", 0.1675, 0.6675, 0]]}}, "notes_on_the_results": {"notes": ["With a gap as narrow as this crystal's, r²SCAN+rVV10 can put the wrong valley lowest, as it does in Ge.", "The formation energy is relative to hcp Tl, fcc Al and simple cubic Po.", "The relaxed crystal is itself among the listed phases, one built by analogy with a form of TlGaTe₂.", "No moments survive from a start with parallel spins.", "The band gap is direct, at the zone-boundary point k = (1, 0, 0). Here k is in the reciprocal axes of the conventional cell."]}, "run_times": {"relaxation_and_ground_state": ["The learned potential PET-MAD, first guess at the structure, which DFT may not use (8 atoms): 15 s on 4 vCPUs (Intel Xeon).", "Our DFT code, r²SCAN+rVV10 single point, 2 runs (8 atoms): 18 s (45 k-points) and 53 s (32 k-points, spin-polarised) on 4 vCPUs (Intel Xeon).", "Our DFT code, r²SCAN+rVV10 relaxation (8 atoms, 4×4×4 k-mesh, 14 steps): 4.8 min on 4 vCPUs (Intel Xeon).", "Our DFT code, r²SCAN+rVV10 relaxation (8 atoms, 192 k-points, 6 steps): 36 s on 16 vCPUs (Intel Xeon).", "Our DFT code, r²SCAN+rVV10 single point with band energies, 3 runs (8 atoms, 96 k-points): from 25 s (bands at 8 k-points) to 30 s (bands at 59 k-points) on 4 vCPUs (Intel Xeon), summing to 83 s.", "Our DFT code, r²SCAN+rVV10+SOC single point with band energies, 2 runs (8 atoms, 45 k-points): 61 s (bands at 8 k-points) and 3.6 min (with a search for the band edges over many further k-points) on 16 vCPUs (Intel Xeon).", "Together these used 1.9 vCPU-hours."]}}